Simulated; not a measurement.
{"formula": "YHg", "space_group": "Pm-3m", "property": "relaxed structure and formation energy", "method": {"name": "r²SCAN", "program": "our DFT code", "known_error": "On alloys and other crystals with few anions or none in our tests, it missed measured formation enthalpies by 0.05 eV per atom and volumes by 1.5% on average. Its competing phases and elements may have used one too. Put on one zero, their energies agreed within 0.13 meV per atom in nine of ten, but about one magnetic run in fifty ended in another state."}, "notes": ["A learned potential took the relaxation's first steps, and DFT finished it. No distortion of lower symmetry was looked for, except any that an order of spins or orbitals brings, so the crystal may be unstable against one.", "The values with spin–orbit coupling rest on a further run, with no atom moved. All the others leave it out. In our tests on six compounds, our DFT code and VASP differed by 0.01 eV per atom on average in the coupling's effect on the formation energy.", "The hull is built from a list of measured and predicted phases of these elements, in the same method. Most of those were relaxed by a learned potential and then loosely by DFT, which in a few left the potential's cell as it was.", "In our tests the cohesive energies of 22 transition metals missed by 0.4 eV per atom on average, and a compound carries its elements' errors in proportion.", "The states at the Fermi level are averaged over about 0.1 eV.", "Our list of phases has no other structure of this formula, so none was compared."], "structure": {"cell": {"a": 3.705}, "sites": [["Y", "1a", 0, 0, 0], ["Hg", "1b", 0.5, 0.5, 0.5]], "relaxed_in": "r²SCAN", "before_relaxation": {"source": "a measured one from the Crystallography Open Database", "space_group": "Pm-3m", "cell": {"a": 3.68}, "sites": [["Y", "1a", 0, 0, 0], ["Hg", "1b", 0.5, 0.5, 0.5]]}}, "values": {"formation_energy_eV_per_atom": -0.589, "energy_above_hull_meV_per_atom": 0, "cohesive_energy_eV_per_atom": 2.88, "band_gap_eV": 0.0, "states_at_fermi_level_per_eV_per_atom": 0.67, "unenhanced_sommerfeld_coefficient_mJ_per_K2_per_mol_of_atoms": 1.59, "density_g_per_cm3": 9.45, "volume_Å3_per_atom": 25.43, "magnetic_order": "none", "formation_energy_with_spin_orbit_eV_per_atom": -0.66, "band_gap_with_spin_orbit_eV": 0.0, "states_at_fermi_level_with_spin_orbit_per_eV_per_atom": 0.66, "dimensions_of_bonding": 3, "is_polar": false, "nearest_neighbours_Å": {"Y–Hg": 3.21}, "neighbours": {"Y": "8 Hg at 3.21 Å and 6 Y at 3.70 Å", "Hg": "8 Y at 3.21 Å [cube]"}, "shortest_distances_of_other_pairs_Å": {"Hg–Hg": 3.7}, "lowest_mixture_of_other_formulas": [{"formula": "Y3Hg4", "space_group": "R-3", "share_of_atoms": 0.583, "formation_energy_eV_per_atom": -0.567, "structure_is_by_analogy": true}, {"formula": "Y3Hg2", "space_group": "P4/mbm", "share_of_atoms": 0.417, "formation_energy_eV_per_atom": -0.499, "structure_is_from": "OQMD"}], "energy_above_that_mixture_meV_per_atom": -50}, "measured": ["Measured at an unlisted temperature: a = 3.680 Å (Monatshefte für Chemie 94, 851, 1963; COD 1538589). The relaxed volume is 2.0% larger.", "Measured: volume 24.92 Å³/atom (diffraction).", "Measured: volume 24.96 Å³/atom (diffraction)."], "notes_on_the_results": {"notes": ["The formation energy is relative to hcp Y (ferromagnetic in r²SCAN, unlike the real metal; the moments lower it by about 40 meV per atom) and solid Hg.", "The relaxed crystal is itself among the listed phases, one from the Materials Project, and the Materials Project or the COD lists a sample in its space group.", "No lower state came from starting with parallel or opposed spins."]}, "run_times": {"relaxation_and_ground_state": ["Our DFT code, r²SCAN single point, 8 runs: from 5 s (2 atoms, 1,024 k-points, light settings) to 7 s (4 atoms, 512 k-points, spin-polarised, light settings) on 4 vCPUs, summing to 48 s.", "Our DFT code, r²SCAN relaxation, 2 runs (2 atoms, 4 steps): 7 s (2,048 k-points) and 9 s (4,394 k-points) on 4 vCPUs (AMD EPYC).", "Our DFT code, r²SCAN single point with band energies (2 atoms, 864 k-points, bands at 146 k-points): 5 s on 4 vCPUs (AMD EPYC).", "Our DFT code, r²SCAN single point with density of states (2 atoms, 2,916 k-points): 5 s on 4 vCPUs (AMD EPYC).", "Our DFT code, r²SCAN+SOC single point with density of states (2 atoms, 2,916 k-points): 9 s on 4 vCPUs (AMD EPYC).", "Together these used 5.5 vCPU-minutes."]}}